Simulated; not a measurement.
{"material": "amorphous Ti₅₀Cu₂₉B₂₁", "nominal_atomic_percent": {"B": 21.0, "Cu": 29.0, "Ti": 50.0}, "how_its_cells_were_made": "The learned potential PET-MAD-S 1.6 cooled 6 melts of about 100 atoms (starting temperature 2900 to 3000 K) at 79 to 82 K/ps, with its pressure corrected to DFT's, to 45% of their starting temperature, and then to 300 K in a few ps. VASP, in r²SCAN at one k-point, without spin, then relaxed each glass's atoms and volume at 0 K. So fast a quench leaves more disorder than a real glass has, and the composition may really crystallise or unmix.", "cell": "Number 1 of 6. One cell's values scatter about the glass's.", "atoms_in_the_cell": {"B": 21, "Cu": 29, "Ti": 50}, "structure": {"method": "A learned potential's quench, relaxed in r²SCAN by VASP.", "cubic_cell_side_angstrom": 10.934, "positions_angstrom": {"B": [[3.1, 9.61, 9.17], [7.47, 6.5, 1.41], [10.07, 8.72, 1.15], [5.35, 3.72, 9.01], [5.9, 7.2, 6.14], [5.42, 0.83, 2.79], [9.64, 4.91, 6.68], [9.14, 3.7, 4.0], [9.7, 6.87, 4.29], [7.85, 2.22, 9.57], [5.65, 7.42, 9.6], [1.62, 9.29, 4.09], [6.25, 5.66, 5.4], [9.84, 9.65, 2.59], [6.33, 10.82, 7.67], [10.1, 0.25, 3.23], [4.08, 6.25, 1.35], [4.29, 3.14, 10.27], [8.26, 4.68, 7.67], [5.79, 4.69, 3.98], [9.5, 5.22, 4.94]], "Cu": [[3.82, 5.26, 3.18], [6.52, 10.71, 0.85], [7.65, 1.88, 0.8], [5.66, 9.57, 3.05], [1.76, 5.88, 4.09], [0.71, 1.13, 0.34], [5.16, 3.64, 5.77], [1.55, 2.0, 6.73], [10.64, 0.48, 6.73], [5.13, 2.07, 1.09], [2.84, 5.81, 8.1], [1.68, 10.12, 5.97], [3.46, 3.92, 1.16], [10.46, 0.03, 9.22], [1.05, 6.36, 9.89], [2.22, 7.9, 5.48], [9.82, 8.71, 9.84], [4.49, 8.75, 5.29], [8.21, 0.09, 6.8], [9.64, 2.13, 10.44], [1.68, 3.65, 2.99], [2.36, 3.99, 9.94], [6.64, 3.68, 10.45], [8.5, 4.27, 1.16], [7.17, 6.13, 10.3], [1.68, 10.78, 8.2], [2.55, 3.89, 5.4], [3.53, 1.65, 5.6], [8.87, 4.32, 9.64]], "Ti": [[7.2, 8.31, 8.12], [5.37, 9.66, 9.59], [8.21, 6.79, 6.01], [0.03, 3.53, 5.34], [6.03, 0.94, 5.12], [3.21, 7.97, 2.77], [9.46, 2.62, 7.73], [4.44, 5.5, 10.09], [9.49, 6.5, 8.49], [3.96, 5.98, 5.7], [0.37, 7.75, 2.82], [10.12, 2.36, 2.44], [4.13, 10.81, 7.3], [4.32, 7.91, 7.79], [3.05, 1.03, 10.04], [1.47, 8.2, 8.15], [0.23, 3.96, 0.25], [10.2, 9.37, 4.73], [7.74, 8.6, 0.05], [5.85, 4.78, 1.63], [3.52, 10.66, 3.87], [0.87, 2.14, 9.01], [9.78, 6.55, 0.56], [9.8, 9.04, 7.4], [9.07, 1.47, 4.92], [5.59, 1.37, 9.55], [4.32, 2.76, 3.57], [0.21, 6.48, 6.06], [0.58, 4.52, 8.12], [7.97, 0.0, 9.3], [7.71, 3.9, 5.68], [3.28, 7.86, 10.62], [9.44, 10.9, 0.82], [6.13, 5.53, 7.78], [6.83, 2.48, 7.66], [7.86, 5.49, 3.42], [8.4, 8.04, 2.76], [4.01, 10.29, 1.02], [10.52, 5.15, 2.9], [1.09, 10.32, 2.25], [7.09, 2.69, 3.16], [5.77, 7.07, 3.67], [1.1, 9.32, 10.72], [1.1, 1.09, 4.29], [6.87, 9.35, 5.59], [7.82, 10.84, 3.14], [2.6, 1.63, 1.83], [5.57, 7.8, 1.04], [1.84, 5.85, 1.32], [3.66, 3.02, 7.87]]}}, "density": {"method": "The volume that VASP's r²SCAN gave after the learned potential's quench.", "known_error": "Against 31 measured amorphous metals it was 3% high on average, and its root-mean-square error in a change was 9%.", "g_per_cm3": 5.67}, "resistivity": {"method": "Calculated by the Kubo–Greenwood formula, in r²SCAN without spin, by our plane-wave PAW DFT code, at 500 eV on a shifted 3×3×3 mesh. The formula's delta function is broadened to a half-width of 0.1 eV at 1/e of its height. The conductivity is averaged over the axes. The structure is VASP's relaxed one, with no thermal motion, so the temperature enters only by the Fermi function. Spin–orbit coupling, localisation beyond the cell, and a real sample's impurities, voids and surfaces are left out.", "known_error": "It narrowly missed our bar on 93 measured amorphous metals with under 40% of Mn, Fe and Co. It was about 10% low on average, and the root-mean-square error of the logarithm was 26% (32% among films), against 53% for one constant. By a split made afterwards, the 71 that are based on transition metals give 21% against 28%, with 83% of clearly different pairs in the right order, where our bar is 85%. All ten that measure over 300 µΩ cm came out at 0.4 to 0.7 of that. Only one of the 93 held nitrogen, and none was a boride or phosphide of an early transition metal.", "cautions": ["Some of these results are doubtful; see the notes after them."], "at_300_k_microohm_cm": 200.0, "at_other_broadenings_microohm_cm": {"0.05 eV": 208.0, "0.2 eV": 192.0, "0.4 eV": 188.0}, "notes_on_the_results": {"cautions": ["In this cell, the program found no broadening at which the conductivity is level at 300 K.", "Among the checked alloys that were calculated at 100 to 200 µΩ cm, one constant did as well as this method (22%), so a small difference from another such alloy may not be real."]}}, "density_of_states": {"method": "Our sums over the same levels, in r²SCAN without spin, by our plane-wave PAW DFT code, each broadened by exp(−x²/s²) with s = 0.15 eV, and counting both spins.", "known_error": "It wasn't checked against measurements. A measured Sommerfeld coefficient is larger than the bare one, by the electrons' coupling to vibrations and spins.", "at_the_fermi_level_per_ev_and_atom": 0.79}, "run_times": ["r²SCAN ground state and Kubo–Greenwood sums in our DFT code (100 atoms): 193 s on 16 vCPUs (AMD EPYC)."]}